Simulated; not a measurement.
{"formula": "LaRu2In2B", "space_group": "P4/mmm", "property": "relaxed structure and formation energy", "method": {"name": "r²SCAN", "program": "dft", "known_error": "On alloys and other crystals with few anions or none in our tests, it missed measured formation enthalpies by 0.05 eV per atom and volumes by 1.5% on average. Its competing phases and elements may have used any of our builds. Put on one zero, their energies agreed within 0.13 meV per atom in nine of ten, but about one magnetic run in fifty ended in another state."}, "notes": ["A learned potential took the relaxation's first steps, and DFT finished it. No distortion of lower symmetry was looked for, except any that an order of spins or orbitals brings, so the crystal may be unstable against one.", "The hull is built from a list of measured and predicted phases of these elements, in the same method. Most of those were relaxed by a learned potential and then loosely by DFT, which in a few left the potential's cell as it was.", "In our tests the cohesive energies of 22 transition metals missed by 0.4 eV per atom on average, and a compound carries its elements' errors in proportion.", "The states at the Fermi level are averaged over about 0.1 eV.", "Our list of phases has no other structure of this formula, so none was compared."], "values": {"formation_energy_eV_per_atom": -0.452, "energy_above_hull_meV_per_atom": 37, "cohesive_energy_eV_per_atom": 5.04, "band_gap_eV": 0.0, "states_at_fermi_level_per_eV_per_atom": 0.31, "unenhanced_sommerfeld_coefficient_mJ_per_K2_per_mol_of_atoms": 0.74, "density_g_per_cm3": 8.59, "volume_Å3_per_atom": 18.72, "magnetic_order": "none", "dimensions_of_bonding": 3, "is_polar": false, "nearest_neighbours_Å": {"Ru–B": 2.15, "Ru–In": 2.69, "La–B": 3.03}, "neighbours": {"La": "2 B at 3.03 Å (180° apart) and 8 In at 3.36 Å", "Ru": "2 B at 2.15 Å (180° apart), 4 In at 2.69 Å and 4 Ru at 3.05 Å", "In": "4 Ru at 2.69 Å, 1 In at 2.84 Å and 4 La at 3.36 Å [1 more In at 3.22 Å]", "B": "4 Ru at 2.15 Å and 2 La at 3.03 Å [BRu₄La₂ octahedron]"}, "shortest_distances_of_other_pairs_Å": {"La–Ru": 3.72}, "lowest_mixture_of_other_formulas": [{"formula": "La2Ru7B8", "space_group": "P4_2/m", "share_of_atoms": 0.354, "formation_energy_eV_per_atom": -0.567, "structure_is_by_analogy": true}, {"formula": "La4RuIn12", "space_group": "Im-3m", "share_of_atoms": 0.354, "formation_energy_eV_per_atom": -0.57, "structure_is_by_analogy": true}, {"formula": "LaRuIn2", "space_group": "Cmcm", "share_of_atoms": 0.167, "formation_energy_eV_per_atom": -0.518, "structure_is_from": "OQMD"}, {"formula": "Ru", "share_of_atoms": 0.125}], "energy_above_that_mixture_meV_per_atom": 37}, "structure": {"cell": {"a": 4.307, "c": 6.056}, "sites": [["La", "1a", 0, 0, 0], ["Ru", "2e", 0, 0.5, 0.5], ["In", "2h", 0.5, 0.5, 0.2343], ["B", "1b", 0, 0, 0.5]], "relaxed_in": "r²SCAN", "before_relaxation": {"source": "a calculated one from the Alexandria database", "space_group": "P4/mmm", "cell": {"a": 4.328, "c": 6.097}, "sites": [["La", "1a", 0, 0, 0], ["Ru", "2e", 0, 0.5, 0.5], ["In", "2h", 0.5, 0.5, 0.2328], ["B", "1b", 0, 0, 0.5]]}}, "notes_on_the_results": {"notes": ["The formation energy is relative to double hcp La, hcp Ru, tetragonal In and α-rhombohedral B.", "No lower state came from starting with parallel spins."]}, "run_times": {"relaxation_and_ground_state": ["The learned potential PET-MAD, first guess at the structure, which DFT may not use (6 atoms): 13 s on 4 vCPUs (AMD EPYC).", "r²SCAN single point, 5 runs (6 atoms): from 6 s (256 k-points, light settings) to 10 s (768 k-points) on 4 vCPUs (AMD EPYC), summing to 41 s.", "r²SCAN relaxation (6 atoms, 360 k-points, 6 steps): 17 s on 4 vCPUs (AMD EPYC).", "r²SCAN single point with band energies (6 atoms, 392 k-points, bands at 193 k-points): 14 s on 4 vCPUs (AMD EPYC).", "Together these used 5.7 vCPU-minutes."]}}